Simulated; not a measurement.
{"material": "amorphous Zn₇₉Hf₂₁ oxide", "family": "amorphous oxide semiconductors", "design": {"base": "Zn", "second": "Hf", "second_percent": 21, "third": null, "third_percent": 0, "fourth": null, "fourth_percent": 0}, "nominal_atomic_percent": {"Hf": 9.5, "O": 54.75, "Zn": 35.75}, "method": "One cell of this glass, which learned potentials quenched from the melt and DFT then relaxed. One cell's values scatter about the glass's. Springs kept the hot anions from pairing. So fast a quench leaves more disorder than a real glass has, and the composition may really crystallise or unmix. VASP then calculated the cells in r²SCAN+rVV10 at one k-point, without spin. A cell counts as relaxed if no force is over 0.15 eV/Å. A learned potential proposes how the ions follow a strain or a field, and directions in which it slides are pinned. That can leave one cell's modulus a fifth too high. The moduli are Voigt's averages, an upper bound. Neighbours are counted within 1.32 times the cation's usual distance to its three nearest anions, and their means are over the cations. The mean bond length averages each kind of bond's median. The formation energy is from the elements' crystals and molecules, whose runs had their own cutoff and k-meshes, with no correction. The electrons' responses are plain r²SCAN's. The spectrum is of independent electrons on a finer mesh, with the empty bands raised by HSE06's shift. Tauc's line is fitted where α is 30,000 to 200,000 per cm, and no gap is given where it ends well below the cells' lowest transitions. The index is at 633 nm, from ε∞ in a finite field, with that spectrum's dispersion.", "check_against_measurements": {"summary": "Against measurements on dense films and bulk glasses of oxides and oxynitrides, this method's mean error, and its root-mean-square error in a change, were: density 1% low and 5% (45 cases); Young's modulus 18% low and 21% (29 cases); index 1% high and 3% (34 cases); dielectric constant κ 3% low and 37% (76 cases); Tauc gap 13% low and 23% (31 cases, and 1 with no value). Over amorphous materials of all sorts, they were 1% high and 2% for 50 bond lengths, and 1% high and 13% for 53 coordination numbers. No formation energy or thermal conductivity was compared.", "properties": {"density": {"bar": "met", "least_change_taken_as_resolved": "12%"}, "Young's modulus": {"bar": "missed, with an error in a change of 21% (23% among films), against a bar of 11% and 64% for predicting no change", "least_change_taken_as_resolved": "26%"}, "refractive index": {"bar": "missed, with an error in a change of 4.1% among films, against a bar of 3.5% and 19% for predicting no change", "least_change_taken_as_resolved": "7%"}, "dielectric constant κ": {"bar": "missed, with an error in a change of 37% (45% among films), against a bar of 15% and 90% for predicting no change", "least_change_taken_as_resolved": "57%"}, "mean bond length": {"bar": "missed, with an error in a change of 2.7% among films, against a bar of 2% and 22% for predicting no change", "least_change_taken_as_resolved": "4%"}, "mean coordination number": {"bar": "missed, with an error in a change of 13% (15% among films), against a bar of 10% and 69% for predicting no change", "least_change_taken_as_resolved": "17%"}}}, "atoms_in_the_cell": {"Hf": 9, "O": 53, "Zn": 35}, "density_g_per_cm3": 6.531, "youngs_modulus_gpa": 99.628, "mean_coordination": 4.5, "mean_bond_length_angstrom": 2.004, "formation_energy_ev_per_atom": -2.121, "bulk_modulus_gpa": 92.316, "shear_modulus_gpa": 37.734, "failures": [], "structure_from_the_learned_potential": {"cubic_cell_side_angstrom": 10.686, "positions_angstrom": {"Hf": [[6.164, 6.324, 4.345], [9.437, 3.317, 7.529], [3.704, 10.35, 7.961], [1.842, 8.365, 9.739], [3.641, 8.953, 3.887], [2.632, 3.576, 7.502], [8.351, 4.206, 10.401], [5.881, 2.193, 9.226], [1.314, 9.317, 5.829]], "O": [[7.478, 3.587, 8.554], [0.329, 7.037, 8.992], [9.362, 3.114, 0.994], [7.024, 0.599, 9.626], [5.149, 9.078, 7.374], [8.444, 2.204, 6.168], [5.167, 5.646, 0.362], [9.776, 5.024, 3.527], [8.126, 9.861, 6.987], [1.44, 9.644, 3.777], [7.771, 6.893, 8.127], [6.665, 3.126, 0.369], [5.404, 3.014, 3.397], [2.763, 7.94, 5.394], [4.369, 5.669, 4.82], [7.953, 7.154, 5.012], [2.541, 1.441, 8.278], [5.918, 0.788, 4.927], [6.884, 4.641, 5.488], [3.175, 10.484, 5.855], [4.659, 3.595, 8.116], [8.607, 9.934, 4.104], [2.091, 5.421, 7.038], [1.814, 9.329, 7.893], [2.389, 4.028, 9.494], [3.006, 2.856, 5.483], [3.131, 7.713, 2.447], [3.559, 9.632, 9.884], [2.809, 6.741, 10.187], [0.697, 2.905, 6.961], [1.005, 9.184, 0.607], [5.545, 8.358, 4.037], [8.498, 6.069, 0.361], [0.446, 1.847, 3.453], [5.19, 1.06, 7.595], [3.332, 4.324, 2.165], [8.907, 9.095, 9.886], [10.107, 7.853, 2.422], [6.186, 0.204, 1.76], [8.184, 2.098, 3.307], [3.606, 0.007, 2.602], [7.269, 8.445, 1.477], [0.242, 0.354, 6.065], [4.444, 1.638, 10.481], [9.875, 1.425, 8.904], [6.539, 5.596, 2.64], [9.185, 0.338, 1.232], [9.998, 4.256, 9.281], [0.888, 5.387, 1.145], [9.653, 5.079, 6.699], [10.474, 7.964, 5.988], [4.925, 6.187, 7.759], [1.428, 1.836, 0.893]], "Zn": [[0.376, 6.331, 7.091], [0.928, 5.317, 9.898], [4.13, 5.43, 9.41], [6.63, 6.739, 1.039], [6.931, 9.476, 3.108], [7.256, 9.881, 0.235], [9.683, 3.271, 2.961], [6.096, 7.669, 8.057], [1.097, 2.051, 5.225], [8.941, 0.416, 5.698], [9.416, 8.143, 4.162], [1.615, 3.687, 1.564], [10.285, 1.569, 0.154], [7.525, 1.725, 1.501], [6.191, 4.705, 7.303], [9.894, 5.984, 1.887], [1.293, 8.21, 2.313], [8.636, 10.61, 8.706], [3.558, 6.489, 6.363], [8.563, 7.959, 6.728], [8.758, 5.28, 5.061], [2.67, 2.182, 10.151], [9.536, 0.623, 3.125], [1.726, 0.625, 2.498], [6.336, 10.393, 6.494], [6.999, 2.687, 4.747], [4.296, 1.457, 5.732], [9.099, 7.228, 9.483], [5.144, 1.175, 3.107], [5.43, 4.11, 1.701], [0.726, 0.978, 7.875], [3.324, 6.114, 1.338], [3.801, 4.005, 4.038], [4.392, 10.596, 0.716], [9.684, 9.13, 0.98]]}}, "structure_relaxed_by_dft": {"cubic_cell_side_angstrom": 10.644, "positions_angstrom": {"Hf": [[6.144, 6.291, 4.321], [9.405, 3.293, 7.519], [3.685, 10.321, 7.911], [1.823, 8.359, 9.699], [3.639, 8.932, 3.887], [2.631, 3.557, 7.463], [8.318, 4.198, 10.378], [5.859, 2.198, 9.183], [1.281, 9.287, 5.794]], "O": [[7.456, 3.575, 8.537], [0.329, 7.033, 8.949], [9.344, 3.112, 1.011], [6.986, 0.588, 9.558], [5.112, 9.026, 7.344], [8.383, 2.193, 6.166], [5.146, 5.616, 0.352], [9.826, 5.023, 3.557], [8.083, 9.789, 6.948], [1.416, 9.621, 3.747], [7.711, 6.806, 8.122], [6.643, 3.106, 0.379], [5.383, 3.002, 3.407], [2.718, 7.907, 5.365], [4.333, 5.671, 4.767], [7.917, 7.121, 5.001], [2.546, 1.452, 8.238], [5.907, 0.743, 4.874], [6.852, 4.626, 5.467], [3.172, 10.426, 5.802], [4.655, 3.581, 8.082], [8.588, 9.9, 4.079], [2.09, 5.401, 7.004], [1.766, 9.341, 7.862], [2.391, 4.028, 9.454], [3.006, 2.839, 5.462], [3.139, 7.678, 2.446], [3.555, 9.584, 9.827], [2.791, 6.733, 10.137], [0.698, 2.903, 6.947], [0.997, 9.187, 0.614], [5.537, 8.333, 4.044], [8.482, 6.055, 0.383], [0.468, 1.871, 3.424], [5.175, 1.06, 7.539], [3.315, 4.256, 2.13], [8.857, 9.053, 9.835], [10.068, 7.823, 2.412], [6.157, 0.205, 1.748], [8.166, 2.091, 3.311], [3.592, 10.639, 2.586], [7.231, 8.419, 1.465], [0.228, 0.374, 6.016], [4.437, 1.629, 10.445], [9.833, 1.424, 8.853], [6.555, 5.542, 2.625], [9.134, 0.338, 1.226], [9.972, 4.228, 9.269], [0.918, 5.38, 1.158], [9.602, 5.069, 6.705], [10.42, 7.93, 5.966], [4.902, 6.174, 7.731], [1.411, 1.807, 0.878]], "Zn": [[0.389, 6.304, 7.047], [0.934, 5.31, 9.858], [4.101, 5.401, 9.37], [6.594, 6.714, 1.032], [6.904, 9.464, 3.102], [7.219, 9.849, 0.221], [9.642, 3.281, 2.968], [6.062, 7.649, 8.095], [1.102, 2.061, 5.205], [8.885, 0.415, 5.669], [9.377, 8.099, 4.15], [1.561, 3.642, 1.585], [10.23, 1.558, 0.138], [7.493, 1.714, 1.515], [6.21, 4.729, 7.301], [9.863, 5.962, 1.891], [1.299, 8.164, 2.306], [8.598, 10.563, 8.645], [3.556, 6.483, 6.337], [8.516, 7.89, 6.726], [8.73, 5.245, 5.049], [2.669, 2.195, 10.122], [9.53, 0.628, 3.111], [1.706, 0.596, 2.462], [6.302, 10.311, 6.438], [6.961, 2.672, 4.739], [4.305, 1.451, 5.693], [9.068, 7.187, 9.451], [5.095, 1.181, 3.075], [5.393, 4.081, 1.69], [0.736, 0.935, 7.844], [3.262, 6.072, 1.334], [3.769, 4.0, 4.018], [4.385, 10.531, 0.7], [9.624, 9.083, 0.978]]}}, "run_times": ["melt and quench on the learned potential PET-MAD-S 1.6 (with VASP's single points, to correct its pressure), 6 runs (97 to 102 atoms): 2,900 to 4,220 s each on 16 vCPUs (AMD EPYC).", "r²SCAN+rVV10 relaxation in VASP, 6 runs (97 to 102 atoms): 947 to 4,169 s each on 16 vCPUs (AMD EPYC).", "r²SCAN response to a field in VASP, 4 runs (97 to 102 atoms): 2,060 to 2,777 s each on 16 vCPUs (AMD EPYC).", "r²SCAN+rVV10 force constants in VASP, 4 runs (97 to 102 atoms): 852 to 1,779 s each on 16 vCPUs (AMD EPYC).", "r²SCAN+rVV10 elastic constants in VASP, 6 runs (97 to 102 atoms): 2,107 to 4,549 s each on 16 vCPUs (AMD EPYC, Intel Xeon).", "HSE06 levels in VASP, 4 runs (97 to 102 atoms): 258 to 432 s each on 16 vCPUs (AMD EPYC).", "r²SCAN optical spectrum in VASP, 4 runs (97 to 102 atoms): 1,605 to 3,633 s each on 16 vCPUs (AMD EPYC)."]}